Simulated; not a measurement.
{"step": "CH2N* → HCN* + H*", "face": "Pt(111)", "about": "Part of a network of reactions for the thermal atomic layer deposition of Pt on itself. The slab was cut from the crystal at rev-vdW-DF2's lattice (a = 3.954 Å), and is 6.8 Å thick, with its lowest 50% of atoms held. In rev-vdW-DF2's tests of this slab with Cl, CO and an adatom, a finer k-mesh than the energies' moved an energy of adsorption by up to 0.02 eV (1.5%), a wider cell (where the site was the same) by 0.03 eV (1.7%), and more held layers by 0.04 eV (2.7%), where the percentages are of those energies' mean size.", "method": "Plane-wave PAW DFT in our DFT code. rev-vdW-DF2 made the structures and vibrations, from starts that learned potentials proposed, and r²SCAN+rVV10, optB88-vdW and RPBE are single points on those structures. optB88-vdW is close kin to rev-vdW-DF2, so their agreement shows little, and RPBE has no dispersion, so it binds large fragments too weakly. A star marks what is adsorbed. Each fragment is alone in its cell on a clean face, where a film that grows is crowded and rough. Energies are electronic, with no zero-point energy unless they say so. The slab is Pt76, with its lowest 38 atoms held, in a cell of 1.29 nm² by 22.5 Å, with a dipole correction. Its k-mesh is 2×2 shifted for structures and 3×3 shifted for energies, which are extrapolated from a Gaussian smearing of 0.2 eV. Each energy had a search for lower electronic states. rev-vdW-DF2's also tested for a magnet, and the other methods have spin only where it found one. Wavenumbers are with the slab held still, so by the reduced mass the stretch of a bond to one of its atoms is too low, by up to about half where that atom is much the lighter. Reactants and products are each at their lowest found, and apart, from runs that aren't among those timed here. Atoms count as bonded within 1.22 times the sum of their covalent radii plus 0.1 Å, and hollows of different stacking aren't told apart.", "search": "The learned potential PET-MAD began 18 scans and 40 guesses with the bonds half made, and refined the lowest, which it also tried at 24 other places. Another learned potential climbed from 32 copies of the lowest tops. DFT tried 3 of the lowest paths, and a lower one may exist. Moves between sites and conformers are taken to be faster than the step. One calculator jumped between all these structures, which is the likely cause of any warning on its trajectory's energy.", "known_errors": ["Against 15 barriers of small molecules on Ru, Rh, Ir and NiAl, derived from measurements (three are those of functionals that match molecular beams, one of them RPBE), the mean absolute error was 0.41 eV (46% of the mean size) in rev-vdW-DF2, 0.50 (55%) in r²SCAN+rVV10, 0.35 (39%) in optB88-vdW and 0.16 (18%) in RPBE. On average rev-vdW-DF2 put the 7 from the gas 0.56 eV (77%) too low, the 5 splittings on the surface 0.29 eV (31%) too low and the 3 recombinations 0.28 eV (22%) too high. In rev-vdW-DF2, 29 differences between them of over 0.2 eV (0.87 on average) were 58% off, and 86% had the right sign. So rev-vdW-DF2 missed our pass mark (0.2 eV and 25%, with differences under 50% off and 85% right in sign). RPBE met it. Trends between faces are barely tested. No measured case had a halogen, a precursor or a large ligand, or was on Mo or a silicide.", "A random 162 steps were searched again on PET-MAD alone, about three times as hard and from another seed. In rev-vdW-DF2 its top was over 0.1 eV lower (about 14% of a typical barrier) in 24, and that much higher in 11. Only 10 of the lower ones were converged saddles that lead to the products, and those were at most 0.5 eV lower.", "As a test of the program alone, VASP made r²SCAN+rVV10 single points on the same structures for 1099 steps of smaller fragments without spin. Its barriers differed from our DFT code's by a mean 0.004 eV (0.6% of their mean size), and by at most 0.03."], "outcome": "The top is a saddle that was converged on DFT's forces, with a negative curvature along its mode. DFT relaxations from its two sides gave the structures before and after it. Those could stop at 0.05 eV/Å, so either may be a shelf and no true minimum.", "top_above_the_reactants_eV": {"rev-vdW-DF2": 1.16, "r²SCAN+rVV10": 1.2, "optB88-vdW": 1.2, "RPBE": 1.11, "range": "0.09 eV, 8% of their mean size (0.04 eV without RPBE)"}, "reaction_energy_eV": {"rev-vdW-DF2": 0.18, "r²SCAN+rVV10": 0.23, "optB88-vdW": 0.15, "RPBE": 0.01, "range": "0.22 eV, 154% of their mean size (0.08 eV without RPBE)", "signs": "too near zero to tell"}, "rates": {"about": "By transition-state theory, at kT/h over the highest in free energy of the top and the two sides, with no tunnelling, diffusion or count of equivalent paths. Where two fragments meet, a constant is per site, and is to be multiplied by both coverages. The adsorbate's atoms vibrate harmonically on a rigid slab, with imaginary modes and those under 50 cm⁻¹ raised to that, which understates the entropy of what is loosely bound.", "°C": [200, 300, 400], "forward": {"rev-vdW-DF2_zero_point_change_to_the_top_eV": -0.17, "rev-vdW-DF2_prefactor_over_the_top_at_300_°C_per_s": "1.4e+13", "log10_rate_constant_per_s": {"rev-vdW-DF2": [2.5, 4.4, 5.8], "r²SCAN+rVV10": [2.1, 4.1, 5.5], "optB88-vdW": [2.0, 4.0, 5.5], "RPBE": [3.0, 4.8, 6.1], "range": [1.0, 0.8, 0.6], "range_without_RPBE": [0.5, 0.4, 0.3]}}, "backward": {"rev-vdW-DF2_zero_point_change_to_the_top_eV": 0.03, "rev-vdW-DF2_prefactor_over_the_top_at_300_°C_per_s": "4.2e+12", "log10_rate_constant_per_s": {"rev-vdW-DF2": [1.9, 3.8, 5.1], "r²SCAN+rVV10": [2.0, 3.9, 5.2], "optB88-vdW": [1.1, 3.1, 4.6], "RPBE": [0.6, 2.7, 4.2], "range": [1.4, 1.2, 1.0], "range_without_RPBE": [0.9, 0.8, 0.6]}}}, "in_rev-vdW-DF2": {"apart": {"CH2N*": "C to 1 Pt; N to 3 Pt", "HCN*": "C to 1 Pt; N to 1 Pt", "H*": "H to 3 Pt"}, "along_the_path": {"before": {"eV_against_the_top_on_the_structures_mesh": -1.16, "parting_C1–H3_Å": 1.09, "bonded": "C to 1 Pt; N to 3 Pt"}, "top": {"eV_against_the_top_on_the_structures_mesh": 0.0, "parting_C1–H3_Å": 1.37, "bonded": "C to 2 Pt; H to 1 Pt; N to 2 Pt"}, "after": {"eV_against_the_top_on_the_structures_mesh": -0.74, "parting_C1–H3_Å": 2.85, "bonded": "C to 2 Pt; H to 2 Pt; N to 2 Pt"}}, "at_the_top": {"bonds_to_the_slab_Å": {"C1–Pt(s)": [2.15, 2.31], "H3–Pt(s)": [1.68], "N4–Pt(s)": [2.01, 2.21]}, "own_bonds_Å": {"C1–H2": 1.1, "C1–H3": 1.37, "C1–N4": 1.32}, "bader_charge_e": -0.27, "bader_charges_e": {"C1": 0.39, "H2": 0.12, "H3": 0.08, "N4": -0.86}, "work_function_eV": {"clean": 5.95, "with_it": 5.6}, "d_band_centre_of_the_bonded_atoms_when_clean_eV": -2.18, "largest_move_of_a_slab_atom_Å": 0.2, "wavenumbers_cm-1": "589i 190 221 332 426 502 682 902 1173 1290 1782 3008", "structure_Å": "C1 0.00 0.00 1.70; H2 -0.69 -0.30 2.50; H3 -0.07 1.37 1.73; N4 1.19 -0.57 1.59; Pt(s) -0.03 -1.67 0.10; Pt(s) -0.45 1.36 0.10; Pt(s) 2.33 0.10 0.08"}}, "run_times": ["a search for a fragment's poses with the learned potential PET-MAD (80 atoms): 413 s on 16 vCPUs (Intel Xeon).", "a search for a step's saddles with the learned potential PET-MAD (80 atoms): 1,143 s on 16 vCPUs (Intel Xeon).", "rev-vdW-DF2 search for a saddle and its ends in our DFT code, with the learned potential PET-MAD choosing the steps (80 atoms): 1,303 s on 16 vCPUs (Intel Xeon).", "rev-vdW-DF2 relaxation of a slab in our DFT code (76 atoms): 85 s on 16 vCPUs (Intel Xeon).", "rev-vdW-DF2 single point on a slab in our DFT code, with a search for lower electronic states, 3 runs (76 to 80 atoms): 46 to 1,166 s each on 16 vCPUs (AMD EPYC, Intel Xeon).", "r²SCAN+rVV10 single point on a slab in our DFT code, with a search for lower electronic states, 2 runs (76 to 80 atoms): 208 to 424 s each on 16 vCPUs (AMD EPYC).", "optB88-vdW single point on a slab in our DFT code, with a search for lower electronic states, 2 runs (76 to 80 atoms): 71 to 194 s each on 16 vCPUs (AMD EPYC, Intel Xeon).", "RPBE single point on a slab in our DFT code, with a search for lower electronic states, 2 runs (76 to 80 atoms): 56 to 78 s each on 16 vCPUs (AMD EPYC).", "searches for saddles and their ends with a learned potential, and not DFT (80 atoms): 24 s on one shared H100.", "rev-vdW-DF2 force constants of an adsorbate by finite differences in our DFT code (80 atoms): 1,037 s on 16 vCPUs (AMD EPYC)."]}